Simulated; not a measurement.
{"formula": "Al2O3", "space_group": "C2/m", "property": "core-level shift in X-ray photoemission", "of": {"line": "O 1s", "reference": "IrO₂, in space group 136"}, "method": {"name": "r²SCAN without spin–orbit coupling, with a core electron taken out of one atom in a supercell of 60 atoms, and the valence electrons relaxed (ΔSCF). Our own script subtracts the reference crystal's result", "program": "VASP 6.6.1, with our DFT code and pydefect 0.10.1 for a charged supercell's images", "known_error": "In our tests on 16 lines of oxides with a gap, 11 shifts were 0.4 to 1.5 eV above the measured ones, by 1.1 on average, and the others, which were Ti's and those of the narrow-gap Bi₂O₂Se, were up to 0.8 below them."}, "notes": ["The hole leaves the supercell charged. The screening part includes a correction of +0.84 eV for its periodic images, with the electrons' permittivity of 3.0 that our DFT code gives in r²SCAN.", "Counted from the valence band's top, as the known error's measurements of such crystals are too, a shift tells as much of that top as of the atom's charge. Counted from the Fermi level, as most spectra are, the line would lie higher by up to that top's real distance from the conduction band. The top is r²SCAN's, whose error differs between kinds of state, so a small shift between two crystals with unlike tops may be the functional's.", "The sites of O are numbered as the structure lists them, and a value without a site is the mean over its atoms.", "A positive shift is a higher binding energy than the reference's. The initial-state part is from the level's depth in the ground state, and the screening part is positive where the hole is screened less well than in the reference. Satellites, vibrations and surfaces are left out.", "The level's depth is from the crystal's own cell, and the screening part from two runs of the supercell with the same settings, with the hole and without. There the hole's atom is a species of its own, and the others may have softer PAW files.", "The reference was calculated at its measured structure.", "The remaining notes are on the crystal's structure and ground state.", "A real form can lie above another if it is made at high pressure or temperature. DFT can also misrank two forms, as r²SCAN puts rutile above anatase, and hcp Co above bcc.", "The gap in r²SCAN is typically 20 to 30% too narrow, by our tests."], "structure": {"cell": {"a": 11.809, "b": 2.91, "c": 5.62, "beta": 104.05}, "sites": [["Al", "4i", 0.0904, 0, 0.2957], ["Al", "4i", 0.342, 0, 0.1828], ["O", "4i", 0.1606, 0, 0.6089], ["O", "4i", 0.1735, 0, 0.067], ["O", "4i", 0.4952, 0, 0.7573]], "relaxed_in": "r²SCAN", "starting_structure": "a measured one from the Crystallography Open Database"}, "values": {"binding_energy_from_the_valence_band_top_eV": 529.19, "binding_energy_shift_eV": -0.81, "initial_state_part_eV": -3.65, "screening_part_eV": 2.85, "binding_energy_from_the_valence_band_top_by_site_eV": {"O1": 528.88, "O2": 529.46, "O3": 529.25}, "binding_energy_shift_by_site_eV": {"O1": -1.12, "O2": -0.54, "O3": -0.75}, "initial_state_part_by_site_eV": {"O1": -3.94, "O2": -3.31, "O3": -3.71}, "screening_part_by_site_eV": {"O1": 2.81, "O2": 2.77, "O3": 2.96}, "counted_from": "the valence band's top", "reference_counted_from": "the Fermi level"}, "ground_state": {"method": "r²SCAN", "program": "our DFT code", "energy_above_hull_meV_per_atom": 21, "magnetic_order": "none"}, "notes_on_the_results": {"notes": ["The remaining notes are on the crystal's structure and ground state.", "The crystal lies 21 meV per atom above another structure of this formula, a measured one (COD 2300448) in space group R-3c."]}, "run_times": {"this_property": ["Our DFT code, r²SCAN DFPT permittivity and Born charges with their ground state (10 atoms, 96 k-points, 96-point k-mesh for the density and further k-points of its own for the field's response): 4 s on 16 vCPUs (AMD EPYC).", "pydefect, image-charge correction: 1 s on 4 vCPUs (AMD EPYC).", "Its runs, timed or not, include those on its reference."]}}